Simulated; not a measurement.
{"formula": "Sr6Bi2PI3", "space_group": "C2/m", "property": "electric field gradients and quadrupole couplings", "method": {"name": "r²SCAN+rVV10", "program": "dft", "known_error": "In our tests on 74 crystals, 83 quadrupole couplings of various elements lay typically 10% from the measured ones, and within 25% four times in five, though small ones can be far off."}, "notes": ["The gradients are for atoms at rest. Vzz is the tensor's principal value of largest size. A coupling is the size of eQVzz/h, for the isotope's tabulated quadrupole moment Q (Stone, IAEA, INDC(NDS)-0833, 2021, and for Bi arXiv:2503.19488). A site's number counts its element's sites in the structure's order. The gradients are calculated with harder PAW data than usual, which can change the gradients at elements other than Bi by about a tenth.", "Spin–orbit coupling is left out, which can move the gradients at and beside Bi and I. In our tests it moved some heavy elements' by next to nothing, and Bi's in Bi₂Se₃ by over half.", "The remaining notes are on the crystal's structure and ground state.", "Without spin–orbit coupling, the gap in r²SCAN+rVV10 of a compound of Pb, Bi or Po can be far wider than the real one, as it is in PbTe and Bi₂Te₃.", "With spin–orbit coupling a gap in r²SCAN+rVV10 is usually too narrow, so it needn't be nearer the real one than the gap without."], "values": {"sites": {"Sr1": {"Vzz_1e21_V_per_m2": 3.12, "asymmetry": 0.17, "isotope": "87Sr", "quadrupole_coupling_size_MHz": 23.0, "highest_NQR_line_MHz": 3.82}, "Sr2": {"Vzz_1e21_V_per_m2": 3.1, "asymmetry": 0.18, "isotope": "87Sr", "quadrupole_coupling_size_MHz": 22.8, "highest_NQR_line_MHz": 3.8}, "Bi": {"Vzz_1e21_V_per_m2": 12.5, "asymmetry": 0.01, "Vzz_axis": "at 59° to its shortest bond (to Sr)", "isotope": "209Bi", "quadrupole_coupling_size_MHz": 127, "highest_NQR_line_MHz": 21.2}, "P": {"Vzz_1e21_V_per_m2": 1.61, "asymmetry": 0.01}, "I1": {"Vzz_1e21_V_per_m2": 5.39, "asymmetry": 0.78, "isotope": "127I", "quadrupole_coupling_size_MHz": 89.7, "highest_NQR_line_MHz": 24.6}, "I2": {"Vzz_1e21_V_per_m2": -4.16, "asymmetry": 0.36, "isotope": "127I", "quadrupole_coupling_size_MHz": 69.3, "highest_NQR_line_MHz": 20.3}}}, "structure": {"cell": {"a": 8.249, "b": 14.29, "c": 8.267, "beta": 109.4}, "sites": [["Sr", "4i", 0.2438, 0, 0.7928], ["Sr", "8j", 0.2256, 0.1563, 0.2081], ["Bi", "4g", 0, 0.3331, 0], ["P", "2a", 0, 0, 0], ["I", "2d", 0, 0.5, 0.5], ["I", "4h", 0, 0.166, 0.5]], "relaxed_in": "r²SCAN+rVV10", "starting_structure": "a calculated one from the Alexandria database"}, "ground_state": {"method": "r²SCAN+rVV10", "program": "dft", "energy_above_hull_meV_per_atom": 18, "magnetic_order": "none"}, "notes_on_the_results": {"notes": ["By Löwdin's projections, Bi's p orbital along the axis of Vzz holds 1.38 electrons, and the two across it 1.36 each on average. These counts move charge from anions to cations, so they compare only between sites with like neighbours, and to about 0.03 electron. In our tests an imbalance of under 0.2 electron followed the gradient poorly."]}, "run_times": {"this_property": ["r²SCAN+rVV10 single point with electric field gradients (12 atoms, 100 k-points, 800 eV cutoff): 18 s on 16 vCPUs (AMD EPYC).", "r²SCAN+rVV10 single point (12 atoms, 100 k-points): 14 s on 16 vCPUs (Intel Xeon).", "Together these used 8.5 vCPU-minutes."]}}